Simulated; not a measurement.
{"fragment": "SiH3", "formula": "SiH3", "covered_by": "PF3*, 5 in the cell, or 4.0 a nm²", "face": "tetragonal MoSi₂(112)", "about": "Part of a network of reactions for the thermal atomic layer deposition of MoSi2 on itself. The slab was cut from the crystal at rev-vdW-DF2's lattice (a = 3.215, c = 7.867 Å), and is 8.3 Å thick, with its lowest 57% of atoms held and Si outermost. In rev-vdW-DF2 it had the lowest surface energy of 19 endings of 9 low-index faces that aren't polar, each in its smallest cell, at chemical potentials midway between those of the film's equilibria with its two neighbouring solids. In rev-vdW-DF2's tests of this slab with Cl, CO and an adatom, a finer k-mesh than the energies' moved an energy of adsorption by up to 0.02 eV (1.8%), a wider cell (where the site was the same) by 0.03 eV (2.3%), and more held layers by 0.09 eV (7.4%), where the percentages are of those energies' mean size. Its outer atoms shift off their symmetric places, in patterns that lie within 0.02 eV a cell of one another. The film is taken to be this form of the crystal, though it may grow in another, or be amorphous.", "method": "Plane-wave PAW DFT in our DFT code. rev-vdW-DF2 made the structures and vibrations, from starts that learned potentials proposed, and r²SCAN+rVV10, optB88-vdW and RPBE are single points on those structures. optB88-vdW is close kin to rev-vdW-DF2, so their agreement shows little. RPBE has no dispersion, so it binds large fragments too weakly, to the slab and to each other. A star marks what is adsorbed. Energies are electronic, with no zero-point energy unless they say so. PET-MAD ran with D3 dispersion. The slab is Mo24Si60, with its lowest 48 atoms held, in a cell of 1.24 nm² by 25 Å, with a dipole correction. Its k-mesh is 2×2 shifted for structures and 3×3 for energies, which are extrapolated from a Gaussian smearing of 0.2 eV. Each energy had a search for lower electronic states. rev-vdW-DF2's also tested for a magnet, and the other methods have spin only where it found one. In a bond or a structure the slab's atoms are marked (s) and the layer's (l), and z is from the slab's highest atom under the layer alone. Atoms count as bonded within 1.22 times the sum of their covalent radii plus 0.1 Å, and hollows of different stacking aren't told apart. Wavenumbers are with the slab held still, so by the reduced mass the stretch of a bond to one of its atoms is too low, by up to about half where that atom is much the lighter. The layer is held still too, so the stretch of a heavy atom's bond to one of its light atoms can be several times too low. The layer's copies are spectators, and whatever the equation names is added to them. Every structure has that same count, which stay whole on the slab but are arranged anew, and its energy is taken against the layer alone, as its own search arranged it, which needn't be the lowest way. What is added can squeeze the spectators into the rest of a small cell, which can cost more than on a wide face at this coverage. Only a metal atom that is added, bare or in a complex, may bond to spectators, and not if one of its ligands is their like. Any other bond to one counts as another species, and so as another step. Whether such a layer would form, or last at a process's temperature, isn't tested here.", "the_layer_alone_in_rev-vdW-DF2": {"copies_by_their_bonds": {"P to 1 Si": 3, "P to 1 Mo and 1 Si": 2}}, "known_errors": ["Against 9 binding energies of H, O and small molecules on Ru, Rh and Ir, derived from measurements, the mean absolute error was 0.33 eV (29% of the mean size) in rev-vdW-DF2, 0.49 (43%) in r²SCAN+rVV10, 0.33 (29%) in optB88-vdW and 0.29 (25%) in RPBE. In rev-vdW-DF2, all of them were too strong. RPBE's error is mostly that of NH₃ and two alkanes, which it binds too weakly or not at all. In rev-vdW-DF2, 7 differences between them of over 0.2 eV (0.61 on average) were 25% off, and 100% had the right sign. So rev-vdW-DF2 missed our pass mark (0.2 eV and 25%, with differences under 50% off and 85% right in sign). Trends between faces are barely tested. No measured case had a halogen, a precursor or a large ligand, or was on Mo or a compound.", "That check is of clean faces. Among spectators only two values were checked, water's binding among O on Ru and CO's barrier to burning among O on Rh (with 0.44 of a layer, against the measured 0.5), and the mean absolute error was 0.18 eV (20% of the mean size) in rev-vdW-DF2, 0.33 (37%) in r²SCAN+rVV10, 0.18 (21%) in optB88-vdW and 0.27 (30%) in RPBE. These are too few for a pass.", "A lower arrangement may exist. A fragment that is no step's reactant has seldom had such a start.", "Of 161 random states and tops on covered faces, a search twice as long from another seed found one lower by over 0.1 eV for 29 (18%), by 1.12 eV at most, and only a higher one for 25. It found one for 1 of the 2 that had none.", "In 14 random cases with no spin in the narrower cells, VASP's r²SCAN+rVV10 gave the saddles' heights over their two ends within 0.008 eV of this program's on average (1.0% of their mean size), and 0.04 eV at worst."], "search": "The learned potential PET-MAD relaxed 68 starts, and then 32 changes to the lowest. Some were set aside, as it broke up (8 starts); a spectator rose out of contact with the slab (7 starts); one of the slab's atoms left its site (4 starts); a spectator broke up (2 starts); two spectators came within bonding distance (1 start). Another learned potential relaxed the lowest again. DFT relaxed 5 of the proposed structures.", "reaction": "SiH4(g) → SiH3* + 0.5 H2(g)", "its_energy_eV": {"covered": {"rev-vdW-DF2": -0.91, "r²SCAN+rVV10": -1.05, "optB88-vdW": -0.95, "RPBE": -0.43, "range": "0.62 eV, 74% of their mean size (0.14 eV without RPBE)", "signs": "agree"}, "clean": {"rev-vdW-DF2": -0.78, "r²SCAN+rVV10": -0.85, "optB88-vdW": -0.8, "RPBE": -0.51}}, "rise_from_the_clean_face_eV": {"rev-vdW-DF2": -0.13, "r²SCAN+rVV10": -0.2, "optB88-vdW": -0.14, "RPBE": 0.08, "range": "0.28 eV, 204% of their mean size (0.07 eV without RPBE)", "signs": "differ, but only by RPBE's"}, "in_rev-vdW-DF2": {"bonded": "Si to 1 Si", "bonded_on_the_clean_face": "Si to 1 Si", "bonds_to_the_slab_Å": {"Si1–Si(s)": [2.37]}, "own_bonds_Å": {"Si1–H2": 1.5, "Si1–H3": 1.49, "Si1–H4": 1.49}, "bader_charge_e": 0.11, "bader_charges_e": {"Si1": 2.01, "H2": -0.63, "H3": -0.63, "H4": -0.64}, "work_function_eV": {"the_layer_alone": 4.79, "with_it": 4.68}, "wavenumbers_cm-1": "83 111 159 278 476 489 830 900 908 2127 2155 2174", "to_the_nearest_spectators_Å": ["H4–F(l) 2.60", "H3–F(l) 2.94", "Si1–F(l) 3.39"], "structure_Å": "Si1 0.00 0.00 2.32; H2 -1.22 0.82 2.58; H3 -0.25 -1.41 2.74; H4 1.12 0.56 3.13; Si(s) 0.46 0.07 0.00; F(l) 3.45 1.70 2.92; F(l) 0.00 -4.18 1.80; F(l) 3.21 -0.92 1.75"}, "doubts": ["Some of these results are doubtful; see the notes after them."], "notes_on_the_results": {"doubts": ["SiH3*, with the layer, moves an atom of the slab by about 1.31 Å, so it doesn't simply lie on the face as that was cut.", "In rev-vdW-DF2 2 of 5 starts of SiH3* didn't stay as they were. The lowest of those bonded to a spectator, or changed or pushed off one, 0.05 eV below the given state, which may be short-lived."]}, "run_times": ["a search for a fragment's layers with the learned potential PET-MAD (112 atoms): 2,084 s on 16 vCPUs (AMD EPYC).", "anneals by molecular dynamics, and relaxations with a learned potential, and not DFT (104 atoms): 115 s on one shared H100.", "relaxations with a learned potential, and not DFT, 2 runs (104 to 108 atoms): 1 to 2 s each on one shared H100.", "rev-vdW-DF2 relaxation of a slab in our DFT code, 10 runs (104 to 108 atoms): 167 to 527 s each on 16 vCPUs (AMD EPYC, Intel Xeon).", "rev-vdW-DF2 single point on a slab in our DFT code, with a search for lower electronic states, 5 runs (104 to 108 atoms): 20 to 504 s each on 16 vCPUs (AMD EPYC, Intel Xeon).", "a search for a fragment's poses with the learned potential PET-MAD (88 atoms): 119 s on 16 vCPUs (AMD EPYC).", "a search for a fragment's poses among spectators with the learned potential PET-MAD (108 atoms): 701 s on 16 vCPUs (AMD EPYC).", "r²SCAN+rVV10 single point on a slab in our DFT code, with a search for lower electronic states, 3 runs (104 to 108 atoms): 154 to 201 s each on 16 vCPUs (AMD EPYC).", "optB88-vdW single point on a slab in our DFT code, with a search for lower electronic states, 3 runs (104 to 108 atoms): 52 to 72 s each on 16 vCPUs (AMD EPYC, Intel Xeon).", "RPBE single point on a slab in our DFT code, with a search for lower electronic states, 3 runs (104 to 108 atoms): 33 to 69 s each on 16 vCPUs (AMD EPYC, Intel Xeon).", "rev-vdW-DF2 force constants of an adsorbate by finite differences in our DFT code (108 atoms): 578 s on 16 vCPUs (Intel Xeon)."]}